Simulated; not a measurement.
{"formula": "KAg2TaSe4", "space_group": "Ama2", "property": "infrared spectrum", "method": {"name": "r²SCAN+rVV10, from the harmonic vibrations at Γ and the Born charges, with the response to a field in r²SCAN", "program": "dft", "known_error": "In our tests of r²SCAN on 200 measured infrared and Raman lines of 41 crystals, half of the frequencies were within 1.6% and nine in ten within 7%, soft ones worst, but no intensity was compared with a measurement."}, "notes": ["By symmetry, the optical modes are 9A2, seen in Raman spectra alone; and 13A1 + 9B1 + 14B2, seen in both Raman and infrared spectra.", "Only a few kinds of bond are examined in naming a mode's motion, so it may also stretch others.", "The lines are at their harmonic, transverse frequencies. Stability away from Γ wasn't calculated. Intensities are areas, averaged over directions and for a mole of the formula as it's written. A relative one has the largest as 100, and is null where symmetry forbids the line. Brackets give the direction of the field that is absorbed. Only the main shares of the kinetic energy are given.", "The values leave out spin–orbit coupling.", "The remaining notes are on the crystal's structure and ground state.", "r²SCAN+rVV10 puts Cu's and Ag's filled d levels too high, so such a compound's gap is typically 0.6 to 1.1 eV too narrow, and can close."], "caution": "Some of these results are doubtful; see the notes after them.", "values": {"infrared_active_lines": 36, "strongest_line_cm-1": 262, "its_intensity_km_per_mol": 100, "total_intensity_km_per_mol": 515, "highest_polar_longitudinal_frequency_cm-1": 284, "lines": [{"frequency_cm-1": 12, "symmetry": "A2", "relative_intensity": null, "raman_active": true, "kinetic_energy": "Se 57%, Ag 21%, K 21%"}, {"frequency_cm-1": 16, "symmetry": "B1 (∥ a)", "relative_intensity": 35, "raman_active": true, "kinetic_energy": "Se 43%, K 43%"}, {"frequency_cm-1": 24, "symmetry": "B2 (∥ b)", "relative_intensity": 2, "raman_active": true, "kinetic_energy": "Se 43%, Ag 27%, Ta 27%"}, {"frequency_cm-1": 26, "symmetry": "B1 (∥ a)", "relative_intensity": 5, "raman_active": true, "kinetic_energy": "Ag 59%, Se 29%"}, {"frequency_cm-1": 27, "symmetry": "A2", "relative_intensity": null, "raman_active": true, "kinetic_energy": "Ag 62%, Se 25%"}, {"frequency_cm-1": 34, "symmetry": "A1 (∥ c)", "relative_intensity": 0, "raman_active": true, "kinetic_energy": "Ag 64%, Se 30%"}, {"frequency_cm-1": 36, "symmetry": "B2 (∥ b)", "relative_intensity": 16, "raman_active": true, "kinetic_energy": "Ag 41%, K 28%, Se 28%"}, {"frequency_cm-1": 36, "symmetry": "A2", "relative_intensity": null, "raman_active": true, "kinetic_energy": "Se 47%, Ag 29%, Ta 20%"}, {"frequency_cm-1": 37, "symmetry": "A1 (∥ c)", "relative_intensity": 10, "raman_active": true, "kinetic_energy": "K 95%"}, {"frequency_cm-1": 42, "symmetry": "B2 (∥ b)", "relative_intensity": 27, "raman_active": true, "kinetic_energy": "K 65%, Ag 25%"}, {"frequency_cm-1": 48, "symmetry": "B1 (∥ a)", "relative_intensity": 19, "raman_active": true, "kinetic_energy": "K 38%, Se 30%, Ag 30%"}, {"frequency_cm-1": 49, "symmetry": "A2", "relative_intensity": null, "raman_active": true, "kinetic_energy": "K 61%, Ag 24%"}, {"frequency_cm-1": 60, "symmetry": "A1 (∥ c)", "relative_intensity": 0, "raman_active": true, "kinetic_energy": "Ag 43%, Se 33%, Ta 19%"}, {"frequency_cm-1": 78, "symmetry": "B2 (∥ b)", "relative_intensity": 23, "raman_active": true, "kinetic_energy": "K 94%"}, {"frequency_cm-1": 80, "symmetry": "B1 (∥ a)", "relative_intensity": 0, "raman_active": true, "kinetic_energy": "Se 65%, Ag 33%"}, {"frequency_cm-1": 80, "symmetry": "A1 (∥ c)", "relative_intensity": 33, "raman_active": true, "kinetic_energy": "K 86%"}, {"frequency_cm-1": 90, "symmetry": "B2 (∥ b)", "relative_intensity": 0, "raman_active": true, "kinetic_energy": "Ag 76%, Ta 15%"}, {"frequency_cm-1": 92, "symmetry": "A2", "relative_intensity": null, "raman_active": true, "kinetic_energy": "Se 57%, Ta 34%"}, {"frequency_cm-1": 94, "symmetry": "A1 (∥ c)", "relative_intensity": 0, "raman_active": true, "kinetic_energy": "Ta 43%, Ag 36%, Se 21%"}, {"frequency_cm-1": 99, "symmetry": "B1 (∥ a)", "relative_intensity": 6, "raman_active": true, "kinetic_energy": "Se 41%, Ag 32%, Ta 27%"}, {"frequency_cm-1": 103, "symmetry": "B2 (∥ b)", "relative_intensity": 5, "raman_active": true, "kinetic_energy": "Ag 42%, Se 39%, Ta 19%"}, {"frequency_cm-1": 113, "symmetry": "A1 (∥ c)", "relative_intensity": 3, "raman_active": true, "kinetic_energy": "Ag 51%, Se 32%, Ta 17%"}, {"frequency_cm-1": 117, "symmetry": "B2 (∥ b)", "relative_intensity": 2, "raman_active": true, "kinetic_energy": "Ag 53%, Se 28%, Ta 18%"}, {"frequency_cm-1": 130, "symmetry": "A2", "relative_intensity": null, "raman_active": true, "kinetic_energy": "Se 73%, Ag 23%"}, {"frequency_cm-1": 133, "symmetry": "B1 (∥ a)", "relative_intensity": 2, "raman_active": true, "kinetic_energy": "Se 61%, Ag 38%"}, {"frequency_cm-1": 135, "symmetry": "A1 (∥ c)", "relative_intensity": 0, "raman_active": true, "kinetic_energy": "Se 81%"}, {"frequency_cm-1": 141, "symmetry": "B1 (∥ a)", "relative_intensity": 0, "raman_active": true, "kinetic_energy": "Se 71%, Ag 28%"}, {"frequency_cm-1": 147, "symmetry": "B2 (∥ b)", "relative_intensity": 3, "raman_active": true, "kinetic_energy": "Se 79%, Ag 16%"}, {"frequency_cm-1": 148, "symmetry": "A2", "relative_intensity": null, "raman_active": true, "kinetic_energy": "Se 74%, Ag 26%"}, {"frequency_cm-1": 149, "symmetry": "A1 (∥ c)", "relative_intensity": 1, "raman_active": true, "kinetic_energy": "Se 79%, Ag 21%"}, {"frequency_cm-1": 153, "symmetry": "B2 (∥ b)", "relative_intensity": 0, "raman_active": true, "kinetic_energy": "Se 66%, Ag 29%"}, {"frequency_cm-1": 162, "symmetry": "A2", "relative_intensity": null, "raman_active": true, "kinetic_energy": "Se 93%"}, {"frequency_cm-1": 170, "symmetry": "A1 (∥ c)", "relative_intensity": 1, "raman_active": true, "kinetic_energy": "Se 95%"}, {"frequency_cm-1": 173, "symmetry": "B2 (∥ b)", "relative_intensity": 0, "raman_active": true, "kinetic_energy": "Se 74%, Ag 20%"}, {"frequency_cm-1": 174, "symmetry": "A1 (∥ c)", "relative_intensity": 21, "raman_active": true, "kinetic_energy": "Se 66%, Ag 29%"}, {"frequency_cm-1": 176, "symmetry": "B1 (∥ a)", "relative_intensity": 7, "raman_active": true, "kinetic_energy": "Se 58%, Ag 39%"}, {"frequency_cm-1": 182, "symmetry": "B2 (∥ b)", "relative_intensity": 2, "raman_active": true, "kinetic_energy": "Se 67%, Ag 32%"}, {"frequency_cm-1": 242, "symmetry": "A1 (∥ c)", "relative_intensity": 0, "raman_active": true, "kinetic_energy": "Se 95%", "motion": "stretches Ta–Se"}, {"frequency_cm-1": 243, "symmetry": "B2 (∥ b)", "relative_intensity": 4, "raman_active": true, "kinetic_energy": "Se 92%", "motion": "stretches Ta–Se"}, {"frequency_cm-1": 262, "symmetry": "A1 (∥ c)", "relative_intensity": 100, "raman_active": true, "kinetic_energy": "Se 59%, Ta 38%", "motion": "stretches Ta–Se"}, {"frequency_cm-1": 263, "symmetry": "A2", "relative_intensity": null, "raman_active": true, "kinetic_energy": "Se 60%, Ta 39%", "motion": "stretches Ta–Se"}, {"frequency_cm-1": 264, "symmetry": "B2 (∥ b)", "relative_intensity": 19, "raman_active": true, "kinetic_energy": "Se 61%, Ta 36%", "motion": "stretches Ta–Se"}, {"frequency_cm-1": 266, "symmetry": "B1 (∥ a)", "relative_intensity": 69, "raman_active": true, "kinetic_energy": "Se 60%, Ta 37%", "motion": "stretches Ta–Se"}, {"frequency_cm-1": 278, "symmetry": "A1 (∥ c)", "relative_intensity": 34, "raman_active": true, "kinetic_energy": "Se 63%, Ta 35%", "motion": "stretches Ta–Se"}, {"frequency_cm-1": 279, "symmetry": "B2 (∥ b)", "relative_intensity": 65, "raman_active": true, "kinetic_energy": "Se 62%, Ta 36%", "motion": "stretches Ta–Se"}]}, "structure": {"cell": {"a": 7.849, "b": 19.693, "c": 6.033}, "sites": [["K", "4b", 0.25, 0.1855, 0], ["Ag", "4a", 0, 0, 0.2824], ["Ag", "4b", 0.25, 0.3803, 0.2242], ["Ta", "4b", 0.25, 0.3839, 0.7231], ["Se", "4b", 0.25, 0.2808, 0.51], ["Se", "4b", 0.25, 0.4861, 0.4876], ["Se", "8c", -0.008, 0.3785, 0.949]], "relaxed_in": "r²SCAN+rVV10", "starting_structure": "a calculated one from the Materials Project"}, "ground_state": {"method": "r²SCAN+rVV10", "program": "dft", "energy_above_hull_meV_per_atom": 18, "magnetic_order": "none"}, "notes_on_the_results": {"notes": ["The Born charges, as means over directions and each element's atoms, are 1.47 for K, 0.47 for Ag, 1.91 for Ta and −1.08 for Se. A line's dipole needn't follow from the mean Born charges, since their principal values run from 1.36 to 2.83 for Ta and from −2.71 to −0.32 for Se.", "The polar mode at 16 cm⁻¹ is so soft that a small error in the forces would move it far.", "The lowest vibration at Γ, at 12 cm⁻¹, is too near zero to tell whether the crystal would distort.", "In this method a strain lowers the structure's energy, so it is mechanically unstable, and these values are for it undistorted."]}, "run_times": {"this_property": ["r²SCAN+rVV10 finite-difference Γ-point phonons with their ground state (16 atoms, 36 k-points): 3.9 min on 16 vCPUs (Intel Xeon).", "r²SCAN DFPT permittivity and Born charges with their ground state (16 atoms, 36 k-points, further k-points of its own for the field's response): 42 s on 16 vCPUs (Intel Xeon).", "Together these used 73 vCPU-minutes."]}}